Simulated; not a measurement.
{"formula": "DyTi2Ga4", "space_group": "I4/mmm", "property": "electron–phonon coupling and superconductivity", "method": {"name": "An attempt at harmonic phonons and their coupling to the electrons by linear response in r²SCAN, without spin–orbit coupling, and then at the isotropic Eliashberg equations, with an assumed μ* of 0.13, the conventional value (arXiv:cond-mat/9604124), which we take at the phonons' root mean square energy", "program": "our DFT code", "known_error": "In our tests on 39 superconductors it gave 0.3 to 5.5 times the measured transition temperature, and typically 1.3 times, on 20 its λ was typically 1.5 times the value inferred from experiment, and a few metals that hardly superconduct, or don't, got transitions of up to 12 K, but no crystal in those tests has 4f moments."}, "notes": ["The 4f moments of Dy, which would break the pairs and could remove any transition, are left out.", "The remaining notes are on the crystal's structure and ground state.", "Dy is calculated as trivalent, with its 4f electrons held in the core, so their moment and levels are left out. Its PAW file is pslibrary's, regenerated with an added f projector that was set by agreement with VASP.", "r²SCAN can give a metal moments that are too large, or that the real one lacks, and can choose the wrong order."], "caution": "Some of these results are doubtful; see the notes after them.", "values": {"electron_phonon_coupling_lambda": null, "superconducting_temperature_without_4f_moments_K": null}, "structure": {"cell": {"a": 6.671, "c": 5.54}, "sites": [["Dy", "2a", 0, 0, 0], ["Ti", "4d", 0, 0.5, 0.25], ["Ga", "8h", 0.3056, 0.3056, 0]], "relaxed_in": "r²SCAN", "starting_structure": "a calculated one from the Materials Project"}, "ground_state": {"method": "r²SCAN", "program": "our DFT code", "energy_above_hull_meV_per_atom": 20, "magnetic_order_without_4f_moments": "antiferromagnetic"}, "notes_on_the_results": {"notes": ["No value is given. The ground state has moments, which a run in PBEsol didn't keep, and this calculation is of the crystal without them.", "The run's numbers follow all the same. They may be far off.", "Our DFT code relaxed the crystal again in r²SCAN, where its volume is 0.7% smaller and its cell's proportions change by 3%. Linear response gave its harmonic phonons and their coupling to the electrons, on a mesh that stands for a supercell 16 Å wide. The electrons' smearing of 0.4 eV, with which the phonons were calculated, can hide a weak charge-density wave. For the sums over the Fermi surface, the phonons and their coupling were interpolated onto a much denser mesh.", "Coupling: λ = 0.38, with 0.56 states per eV per atom at r²SCAN's Fermi level. The phonons that couple have a logarithmic mean of 16.6 meV and a root mean square of 21.0 meV, so λ⟨ω²⟩ = 169 meV². That product goes inversely as the mass of the atoms that move, so it weighs light atoms most, and compares the strength of scattering only between crystals of like masses. The highest phonon is 37.1 meV.", "Phonons under 17.9 meV give half of λ. By wavevector, the 41% of the zone that couples most strongly gives half. The three lowest of the 21 branches give 22%. By the atoms that move, Dy gives 0.07, Ti gives 0.13 and Ga gives 0.19.", "Transition: the isotropic Eliashberg equations give 0.21 K with an assumed repulsion of μ* = 0.13 at the phonons' root mean square energy, 0.54 K with 0.10 and none down to 0.1 K with 0.16. McMillan's formula gives 0.25 K, and Allen and Dynes's 0.25 K.", "The anisotropic equations, which let the gap vary over the Fermi surface as it can in a clean crystal, and follow the density of states away from the Fermi level, give 0.29 K. At a quarter of that temperature, the middle 90% of the states at the Fermi level have gaps of 0.023 to 0.054 meV, a spread of 77% of their mean. With a transition under 1 K, that spread is unsure, and isn't among the values.", "The coupling makes the electrons 1 + λ = 1.38 times as heavy, and with that their heat capacity over the temperature is γ = 12.88 mJ/(mol K²) per formula unit. The bands alone give a plasma energy of E = 3.6 eV and a Fermi speed of v = 0.39 × 10⁶ m/s, in the mean over directions. Without defects, the London penetration depth is then ħc√(1 + λ)/E = 65 nm. Mitrović's fit gives a superconducting gap of Δ = 0.0312 meV for the isotropic transition, and so a coherence length of ħv/(πΔ(1 + λ)) = 1890 nm.", "With an eighth of the points on the mesh for the Fermi surface, λ comes out 1% lower, and the transition within 0.1 K. The full mesh's density of states is within 3% of the converged one. The phonons' own mesh wasn't refined. The phonons were calculated directly at none of the wavevectors that would double the primitive cell, so an instability there could be missed."]}, "run_times": {"this_property": ["Our DFT code, r²SCAN single point, 2 runs (7 atoms): 7 s (72 k-points) and 17 s (9×9×9 k-mesh) on 4 vCPUs (Intel Xeon).", "Our DFT code, r²SCAN relaxation (7 atoms, 7×7×7 k-mesh, 6 steps): 18 s on 4 vCPUs (Intel Xeon).", "Our DFT code, r²SCAN DFPT electron–phonon coupling with its ground state, Boltzmann resistivity and Eliashberg equations (7 atoms, 6×6×6 k-mesh, 3×3×3 q-mesh, 16×16×16 fine k- and q-mesh): 5.1 min on 60 vCPUs (AMD EPYC).", "Together these used 5.1 vCPU-hours."]}}